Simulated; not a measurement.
{"formula": "MnNiAs2", "space_group": "Pmn2_1", "property": "relaxed structure and formation energy", "method": {"name": "r²SCAN", "program": "dft", "known_error": "On magnetic metals in our tests, it missed measured formation enthalpies by 0.08 eV per atom and volumes by 2% on average. Its competing phases and elements may have used any of our builds. Put on one zero, their energies agreed within 0.13 meV per atom in nine of ten, but about one magnetic run in fifty ended in another state."}, "notes": ["A learned potential took the relaxation's first steps, and DFT finished it. No distortion of lower symmetry was looked for, except any that an order of spins or orbitals brings, so the crystal may be unstable against one.", "The hull is built from a list of measured and predicted phases of these elements, in the same method. Most of those were relaxed by a learned potential and then loosely by DFT, which in a few left the potential's cell as it was.", "In our tests the cohesive energies of 22 transition metals missed by 0.4 eV per atom on average, and a compound carries its elements' errors in proportion.", "The states at the Fermi level are averaged over about 0.1 eV.", "A label such as As1 counts that element's sites, in the structure's order.", "Our list of phases has no other structure of this formula, so none was compared.", "r²SCAN can give a metal moments that are too large, or that the real one lacks, and can choose the wrong order."], "caution": "Some of these results are doubtful; see the notes after them.", "structure": {"cell": {"a": 3.682, "b": 5.261, "c": 6.387}, "sites": [["Mn", "2a", 0, 0.2466, 0], ["Ni", "2a", 0, 0.7485, 0.022], ["As", "2a", 0, 0.0353, 0.3494], ["As", "2a", 0, 0.49, 0.6709]], "relaxed_in": "r²SCAN", "before_relaxation": {"source": "a calculated one from the Open Quantum Materials Database", "space_group": "Pmn2_1", "cell": {"a": 3.407, "b": 5.43, "c": 6.001}, "sites": [["Mn", "2a", 0, 0.2469, 0], ["Ni", "2a", 0, 0.7457, 0.1013], ["As", "2a", 0, 0.0461, 0.3807], ["As", "2a", 0, 0.5477, 0.7202]]}}, "values": {"formation_energy_eV_per_atom": -0.32, "energy_above_hull_meV_per_atom": 57, "cohesive_energy_eV_per_atom": 3.73, "band_gap_eV": 0.0, "states_at_fermi_level_per_eV_per_atom": 0.44, "unenhanced_sommerfeld_coefficient_mJ_per_K2_per_mol_of_atoms": 1.03, "density_g_per_cm3": 7.07, "volume_Å3_per_atom": 15.47, "magnetic_order": "antiferromagnetic", "kind_of_order_is_decided_in_this_method": true, "net_moment_μB_per_formula_unit": 0.0, "dimensions_of_bonding": 3, "is_polar": true, "nearest_neighbours_Å": {"Ni–As": 2.42, "Mn–As": 2.46}, "neighbours": {"Mn": "6 As (1 at 2.46, 1 at 2.49 and 4 at 2.55 Å) and 2 Ni at 2.62 and 2.64 Å [MnAs₆ octahedron, angles 82 to 95°]", "Ni": "6 As at 2.42 to 2.62 Å and 2 Mn at 2.62 and 2.64 Å [NiAs₆ octahedron, angles 81 to 99°]", "As1": "3 Ni (2 at 2.43 and 1 at 2.58 Å) and 3 Mn (1 at 2.49 and 2 at 2.55 Å)", "As2": "3 Ni (2 at 2.42 and 1 at 2.62 Å) and 3 Mn (1 at 2.46 and 2 at 2.55 Å)"}, "shortest_distances_of_other_pairs_Å": {"Mn–Mn": 3.68, "Ni–Ni": 3.68}, "lowest_mixture_of_other_formulas": [{"formula": "Mn4Ni3As4", "space_group": "P-43m", "share_of_atoms": 0.458, "formation_energy_eV_per_atom": -0.432, "structure_is_from": "our own calculations"}, {"formula": "NiAs2", "space_group": "Pnnm", "share_of_atoms": 0.375, "formation_energy_eV_per_atom": -0.28, "structure_is_from": "the Materials Project"}, {"formula": "MnAs", "space_group": "P6_3/mmc", "share_of_atoms": 0.167, "formation_energy_eV_per_atom": -0.446, "structure_is_from": "the Materials Project"}], "energy_above_that_mixture_meV_per_atom": 57}, "notes_on_the_results": {"notes": ["The crystal's relaxation moved far from the starting structure.", "Through its 6 As, Mn shares faces with 2 Ni, edges with 2 Mn and 4 Ni, and corners with 8 Mn (Mn–As–Mn 127 to 130°) and 4 Ni. Through its 6 As, Ni shares faces with 2 Mn, edges with 4 Mn and 2 Ni, and corners with 4 Mn and 8 Ni (Ni–As–Ni 127 to 130°).", "The formation energy is relative to antiferromagnetic δ-Mn (lower in r²SCAN than its usual form), ferromagnetic fcc Ni and black As (not its usual form).", "A non-collinear magnetic order, of which none was calculated, is likely to be lower.", "In its magnetic order, a distortion shifts atoms by up to 0.01 Å, which is averaged out in the structure that is given."]}, "run_times": {"relaxation_and_ground_state": ["The learned potential PET-OMat, first guess at the structure, which DFT may not use (8 atoms): 11 s on 4 vCPUs (AMD EPYC).", "r²SCAN single point, 10 runs (8 atoms, spin-polarised): from 16 s (90 k-points) to 33 s (400 k-points, light settings) on 4 vCPUs (AMD EPYC), summing to 4.9 min.", "r²SCAN single point, 16 runs (spin-polarised): from 13 s (8 atoms, 360 k-points, light settings) to 66 s (32 atoms, 108 k-points, light settings) on 16 vCPUs (AMD EPYC), summing to 7.2 min.", "r²SCAN relaxation, 5 runs (spin-polarised): from 24 s (8 atoms, 280 k-points, 6 steps) to 54 s (16 atoms, 150 k-points, 5 steps) on 16 vCPUs (AMD EPYC), summing to 3.2 min.", "r²SCAN single point with band energies (16 atoms, 360 k-points, bands at 265 k-points, spin-polarised): 1.7 min on 16 vCPUs (AMD EPYC).", "Together these used 3.6 vCPU-hours."]}}